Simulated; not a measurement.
{"formula": "Sr3CoRu2O9", "space_group": "P-3m1", "property": "magnetocrystalline anisotropy and orbital moments", "method": {"name": "r²SCAN with spin–orbit coupling, by second variation with a local stand-in for r²SCAN's exchange–correlation kernel in the spins' response", "program": "dft", "known_error": "On insulators with first-row d³ or high-spin d⁵ ions in our tests, it missed the measured anisotropy by up to 0.35 meV per magnetic atom."}, "notes": ["The finest k-mesh has 1,152 points, with 199 empty bands and a smearing of 0.1 eV.", "An element's sites are numbered as they come in the structure.", "The remaining notes are on the crystal's structure and ground state.", "r²SCAN+U can choose the wrong magnetic order, or give one to a crystal that really has none."], "caution": "Some of these results are doubtful; see the notes after them.", "structure": {"cell": {"a": 5.566, "c": 6.826}, "sites": [["Sr", "1a", 0, 0, 0], ["Sr", "2d", "1/3", "2/3", 0.3393], ["Co", "1b", 0, 0, 0.5], ["Ru", "2d", "1/3", "2/3", 0.8303], ["O", "3e", 0.5, 0, 0], ["O", "6i", 0.171, 0.829, 0.6729]], "relaxed_in": "r²SCAN+U (U = 2.3 eV on Co)", "starting_structure": "a calculated one from the Alexandria database"}, "values": {"anisotropy_constant_MJ_per_m3": null}, "ground_state": {"method": "r²SCAN+U", "program": "dft", "energy_above_hull_meV_per_atom": 0, "magnetic_order": "antiferromagnetic"}, "notes_on_the_results": {"notes": ["None of the figures below is given as a value, since r²SCAN loses the gap that the crystal has in its ground state.", "Spin–orbit coupling is added to the collinear state by second variation. In r²SCAN the spin moments within atomic spheres are Co ±2.69, Ru ±1.38, O2 ±0.21 μB. This calculation leaves out the U, so its moments and gap differ from the ground state's. The magnetic atoms are taken to be those of Co and Ru.", "The easiest direction comes out as [−0.08 −0.04 1]. Spins along b cost 0.087 meV per magnetic atom more, and along [1 0.50 0.04], the hardest, 0.099. The barrier between the first two is K = 0.229 MJ/m³, to within about 0.015 from the k-points and their smearing.", "Orbital moments within atomic spheres, in second variation, with the spins along [−0.08 −0.04 1] and then along b, and positive where parallel to the atom's spin: Co 0.125 and 0.120; Ru −0.014 and −0.014; O2 0.005 and 0.004 μB.", "In the calculated order, spins are parallel out to 3.93 Å, and opposed in all of the Ru–Ru pairs at 3.96 Å and in none at 5.54 Å. The real crystal's pattern can be another.", "The remaining notes are on the crystal's structure and ground state.", "The crystal has moments on Ru, which has no U, and in our tests on such compounds the gap in r²SCAN+U was typically a third of HSE06's.", "The ground state leaves out spin–orbit coupling, which is strong on Ru, and can change or remove the moments, and with them the order and any gap."]}, "run_times": {"this_property": ["r²SCAN single point with force-theorem magnetic anisotropy, 3 runs (30 atoms, spin-polarised): from 89 s (50 k-points) to 12 min (144 k-points, 1,152-point k-mesh for the non-self-consistent bands) on 16 vCPUs, summing to 16 min.", "pymatgen, Ewald sums of magnetic dipoles: 2 s on 4 vCPUs (AMD EPYC).", "Together these used 4.4 vCPU-hours."]}}